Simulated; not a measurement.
{"formula": "Ca2La3", "space_group": "R-3m", "property": "phonon-limited electrical resistivity", "method": {"name": "An attempt at harmonic phonons and their coupling to each spin's electrons by linear response in PBEsol, without spin–orbit coupling", "program": "dft", "known_error": "It leaves out magnons and disorder of the spins, and in our tests it gave 0.24 to 0.79 times the measured resistivities of seven magnets that are ordered at 300 K, and Fe's current a polarisation of 21%, against 77% measured in a film (arXiv:2412.20531)."}, "notes": ["It's in PBEsol since we don't run r²SCAN's linear response on magnets.", "The remaining notes are on the crystal's structure and ground state.", "r²SCAN can give a metal moments that are too large, or that the real one lacks, and can choose the wrong order."], "caution": "The crystal's structure or ground state is in some doubt; see the notes after the results.", "structure": {"cell": {"a": 3.822, "c": 47.728}, "sites": [["Ca", "6c", 0, 0, 0.2015], ["La", "3a", 0, 0, 0], ["La", "6c", 0, 0, 0.3975]], "relaxed_in": "r²SCAN", "starting_structure": "a calculated one from the Alexandria database"}, "values": {"resistivity_300K_microohm_cm": null}, "ground_state": {"method": "r²SCAN", "program": "dft", "energy_above_hull_meV_per_atom": 19, "magnetic_order": "ferromagnetic", "kind_of_order_is_decided_in_this_method": false}, "notes_on_the_results": {"notes": ["No value is given. PBEsol loses its moments, so the response would be of another state than the ground state's. Either state may be the real one.", "The remaining notes are on the crystal's structure and ground state.", "The magnetic order is undecided, since the lowest states are too close to rank with confidence.", "The magnetic order is in doubt, since the runs that ranked the orders may have filled the orbitals differently."]}, "run_times": {"this_property": ["PBEsol single point (5 atoms, 49 k-points, spin-polarised): 5 s on 4 vCPUs (AMD EPYC).", "PBEsol relaxation, 2 runs (5 atoms): 9 s (200 k-points, 7 steps) and 11 s (675 k-points, 4 steps) on 4 vCPUs (AMD EPYC).", "PBEsol relaxation (5 atoms, 675 k-points, spin-polarised, 2 steps): 10 s on 16 vCPUs (AMD EPYC).", "Together these used 4.3 vCPU-minutes."]}}